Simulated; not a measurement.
{"formula": "Zr2Nb3Ge4", "space_group": "P2_1/c", "property": "Bader charges", "method": {"name": "r²SCAN, with Bader's analysis of the density", "program": "our DFT code", "known_error": "In our tests on over 100 crystals, our DFT code's and VASP's mean charges of an element differed by 0.01 e in the median, and by about 0.3 e at most, in perchlorates, where our DFT code's match a calculation with all the electrons."}, "notes": ["Sites are numbered by element in the order of the structure's list, and are given only where an element's atoms differ by 0.05 e or more.", "A Bader charge is not an oxidation state: in a salt it's usually smaller, and in an alloy it also counts how the atoms share the space.", "Our own script averages the atoms' charges, and gives any maximum of the density on a bond between two like atoms of a non-metal or metalloid to those atoms.", "Electrons between the atoms, as in an electride, count as an atom's unless the density has a maximum there."], "values": {"mean_charges_e": {"Zr": 1.42, "Nb": 0.79, "Ge": -1.3}, "charges_of_unlike_sites_e": {"Nb1": 0.74, "Nb2": 0.81, "Ge1": -1.25, "Ge2": -1.35}, "mean_basin_volumes_Å3": {"Zr": 15.2, "Nb": 15.6, "Ge": 20.2}}, "structure": {"cell": {"a": 6.996, "b": 6.996, "c": 6.866, "beta": 109.84}, "sites": [["Zr", "4e", 0.3127, 0.1713, 0.4438], ["Nb", "2a", 0, 0, 0], ["Nb", "4e", 0.2493, 0.6741, 0.2557], ["Ge", "4e", 0.0105, 0.131, 0.6336], ["Ge", "4e", 0.4214, 0.5355, 0.6523]], "relaxed_in": "r²SCAN", "starting_structure": "a calculated one from the Alexandria database"}, "ground_state": {"method": "r²SCAN", "program": "our DFT code", "energy_above_hull_meV_per_atom": 0, "magnetic_order": "none"}, "run_times": {"this_property": ["Our DFT code, r²SCAN single point with Bader charges (18 atoms, 280 k-points): 28 s on 16 vCPUs (AMD EPYC)."]}}